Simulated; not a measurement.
{"property": "adsorption energy beyond DFT", "adsorbate": "AcOH", "adsorbate_name": "acetic acid", "adsorbate_formula": "C2H4O2", "surface": "dried amorphous SiO₂, with strained, exposed Si and 1.4 free OH per nm²", "series": ["Adsorption of the carboxylic acids, RCOOH, on dried amorphous SiO₂, with strained, exposed Si and 1.4 free OH per nm², changing the group R", "Adsorption of AcOH on amorphous SiO₂, changing how the surface is ended"], "definition": "The energy of the slab with one adsorbate, less those of the relaxed clean slab and the free adsorbate, so that a negative one means binding. It has no zero-point, thermal or spin–orbit term.", "slab": "The slab was cut from a glass that the learned potential PET-MAD-S 1.6 quenched from the melt, and that r²SCAN+rVV10 relaxed to zero stress. Its lower part is held, and the cut bonds there are capped with H or OH. That potential chose which silanols to condense, and annealed the top, and r²SCAN+rVV10 then chose among several forms. Its cell has 58 O, 29 Si and 8 H, and one adsorbate on one side, which is 0.69 per nm².", "structures": "A value beyond DFT is from single points on r²SCAN+rVV10's lattice and structures, and not at its own minimum. The structure with the adsorbate is the lowest found in which it stays whole, from poses that learned potentials proposed. 1 of its O is bonded to 1 Si of the surface. It donates 1 hydrogen bond.", "methods": {"RPA": "Exact exchange and the RPA's correlation on PBEsol's orbitals, with PAW, cutoffs of 570 eV for the orbitals and 200 eV for the response, and the DFT code's own corrections for that cutoff and for the mesh. It takes the whole slab, without spin, in a cell 24 Å high, with the Γ point, and the free adsorbate in a box. rSE adds renormalised single excitations.", "CCSD(T)-corrected": "The slab's value in RPA+rSE, plus CCSD(T)'s less RPA+rSE's on the slab's atoms that lie round the adsorbate, which are cut alike from the clean slab. With H on their 15 cut bonds they make a cluster of 2 separate pieces, H14O8Si7 and H2O. CCSD(T) is MP2, extrapolated from triple- and quadruple-zeta sets with half of the counterpoise correction, plus its difference from MP2 in the smaller set, with frozen cores, frozen natural orbitals and a tolerance of 1 meV. The sets are correlation-consistent, with diffuse functions on O. The cluster's RPA is extrapolated like its MP2, and its functionals take the larger set.", "the functionals": "Plane-wave PAW DFT, with a dipole correction and Gaussian smearing of 0.01 eV, extrapolated to none. r²SCAN+rVV10 relaxed the slabs at a cutoff of 570 eV with the Γ point. rev-vdW-DF2, RPBE-D3, HSE06-D3 and ωB97M-V are self-consistent single points on those structures, at 510 eV (570 for ωB97M-V). D3 is the dftd3 library's, with zero damping for RPBE and Becke–Johnson damping for HSE06. The free adsorbate is in a box, at Γ. The DFT code's cutoffs are the middle of a smooth edge, and its single points have its search for lower electronic states. The slab's runs have no spin, and that with the adsorbate was tested for a magnetic state."}, "known_errors": {"beyond DFT": "Against 14 measured energies of small molecules on hydroxylated silica, CCSD(T)-corrected erred by 0.43 eV (79%) on average, nearly all by binding too strongly, which missed our marks; r²SCAN+rVV10 erred by 0.51 eV (95%) in the same cases. All but one set a powder against the best site of one patch of glass, which is a hollow or a strained Si. In tests of convergence alone, a finer mesh or a higher response cutoff moved the RPA by 0.01 eV (1%) on average. A larger cluster moved the corrected value by 0.01 eV (1%). It also keeps the difference between RPA+rSE in plane waves and in Gaussians, which was 0.02 eV (2%) on average and 0.09 eV at most.", "the functionals": "Against 14 measured energies of small molecules on hydroxylated silica, r²SCAN+rVV10 failed our check. It missed them by 0.51 eV on average (95% of their mean), mostly binding too strongly, and changes between like cases by 0.30 eV (326%). The other methods' errors in the energies were 83% in rev-vdW-DF2, 78% in RPBE-D3, 101% in HSE06-D3 and 93% in ωB97M-V. All but one of those cases set a powder against the best site of a small patch of glass, which has deep hollows and strained Si. They leave out additions across a Si–O bond, by a rule made after the first results. On quartz, the one crystal, r²SCAN+rVV10's error was 5%. In 76 adsorptions of molecules on silicon and, less often, its oxide and nitride, mostly weak ones, the mean differences from our values corrected to CCSD(T) were 8% (0.05 eV) for r²SCAN+rVV10, 10% for rev-vdW-DF2, 12% for ωB97M-V, 15% for RPBE-D3 and 17% for HSE06-D3. In 70 random cases, two searches that were at least as thorough as this one differed by over 0.05 eV in five (by up to 1.2 eV, or about 50%), and in a sixth only one of them found a minimum with the molecule whole. So a lower structure is missed in a few per cent or more. In 25 cases, 1.3 to 2 times the area moved the energy by 0.02 eV on average (1%), and 0.19 at most. In 27 cases on nine crystalline faces, a slab half as thick again moved it by 0.01 eV on average (1%) and 0.08 at most, but on rutile TiO₂(110) the thickness moved it by up to 0.3 eV (12%). "}, "notes": ["This is one patch of 1.5 nm² of one glass, whose sites differ from each other and from other patches'. It has strained small rings, and hollows about 5 Å deep. Its two silanols are a vicinal pair, with no hydrogen bond. One top Si is strongly flattened, and may be unusually reactive.", "The energies here count from a higher, metastable form.", "In r²SCAN+rVV10 the search also met a lower product of a reaction, so the whole adsorbate is at best metastable."], "by_how_much_each_binds_more_than_that_CCSD(T)_value_percent": {"RPA+rSE": 4, "RPA": -7, "r²SCAN+rVV10": 10, "rev-vdW-DF2": -1, "RPBE-D3": -17, "HSE06-D3": 5, "ωB97M-V": 2}, "parts_of_RPA+rSE_eV": {"without_correlation": -0.45, "RPA_correlation": -0.84, "single_excitations": -0.16}, "the_cluster": {"adsorption_energy_on_it_alone_eV": {"r²SCAN+rVV10": -1.11, "ωB97M-V": -0.98, "Hartree–Fock": -0.33, "MP2": -0.95, "RPA": -0.83, "RPA+rSE": -1.0, "CCSD(T)": -0.94}, "the_slab's_CCSD(T)_value_with_r²SCAN+rVV10_in_place_of_RPA+rSE_eV": -1.36, "whole_counterpoise_correction_of_extrapolated_MP2_eV": 0.028, "largest_T1_diagnostic": 0.015, "structure": {"about": "In Å, with z along the outward normal. The cluster's last 15 H are its caps.", "adsorbate": ["C 0.00 0.00 0.00", "C -0.91 0.35 -1.11", "O -0.71 1.41 -1.77", "O -1.86 -0.47 -1.38", "H 0.52 0.88 0.36", "H 0.74 -0.71 -0.40", "H -0.54 -0.50 0.80", "H -2.43 -0.07 -2.19"], "cluster": ["Si -3.48 0.74 -6.06", "Si -0.28 3.40 -5.74", "Si 0.74 -0.17 -4.90", "O -4.76 0.92 -5.07", "O 1.67 -1.35 -4.26", "O -0.29 2.70 -4.30", "O -0.48 0.32 -3.94", "Si -4.55 1.21 -3.45", "Si -1.33 1.72 -3.42", "Si -3.47 3.93 -3.19", "Si 2.62 -2.31 -3.37", "O -4.65 2.76 -2.90", "O -2.12 3.11 -2.91", "O 1.47 -3.08 -2.42", "O -2.94 0.78 -3.20", "O -3.34 -4.13 -2.16", "H -3.06 -3.21 -2.11", "H -3.71 0.58 -7.51", "H -2.76 1.99 -5.73", "H -2.61 -0.41 -5.70", "H -0.37 2.33 -6.77", "H 0.94 4.23 -5.92", "H -1.46 4.27 -5.99", "H 0.11 -0.76 -6.11", "H 1.68 0.91 -5.29", "H -5.65 0.37 -2.92", "H -3.82 4.27 -4.59", "H -3.20 5.27 -2.62", "H 3.73 -1.43 -2.93", "H 3.30 -3.47 -3.99", "H 1.06 -3.91 -2.67", "H -2.79 -4.73 -2.67"]}}, "run_times": ["r²SCAN+rVV10 and ωB97M-V on capped clusters or the free adsorbate, in a quadruple-zeta basis, in the DFT code (40 atoms): 8 s on one H200.", "r²SCAN+rVV10 and ωB97M-V on capped clusters or the free adsorbate, in a quadruple-zeta basis, in the DFT code (8 atoms): 4 s on 16 vCPUs (AMD EPYC).", "MP2 on capped clusters or the adsorbate, in triple- and quadruple-zeta bases, in the DFT code (40 atoms): 85 s on one H200.", "MP2 on capped clusters or the adsorbate, in triple- and quadruple-zeta bases, in the DFT code (8 atoms): 4 s on 16 vCPUs (AMD EPYC).", "the RPA on PBEsol's orbitals, for capped clusters or the adsorbate, in triple- and quadruple-zeta bases, in the DFT code (32 atoms): 82 s on one H200.", "the RPA on PBEsol's orbitals, for capped clusters or the adsorbate, in triple- and quadruple-zeta bases, in the DFT code (8 atoms): 7 s on 16 vCPUs (AMD EPYC).", "CCSD(T) on capped clusters or the free adsorbate, in a triple-zeta basis, in the DFT code (40 atoms): 29 s on one H200.", "CCSD(T) on capped clusters or the free adsorbate, in a triple-zeta basis, in the DFT code (8 atoms): 6 s on 16 vCPUs (AMD EPYC).", "the RPA on PBEsol's orbitals, in the DFT code, 2 runs (95 to 103 atoms): 80 to 83 s each on one H200.", "the RPA on PBEsol's orbitals, for the free adsorbate, in the DFT code (8 atoms): 24 s on one H100."]}